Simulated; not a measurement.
{"formula": "La2Cu(SeO3)4", "space_group": "P2_1/c", "property": "effective masses", "method": {"name": "r²SCAN without spin–orbit coupling or phonons, as the bare bands' conductivity masses, averaged over each edge's carriers at 300 K", "program": "The DFT code and BoltzTraP2 26.3.1", "known_error": "We have no test on magnets or on bands as narrow as its electrons' and holes', whose masses depend strongly on the functional, and whose real carriers often hop as small polarons."}, "notes": ["A carrier's mass is the harmonic mean over directions.", "The distance to the next band is the least at one k-point, among the states within 0.1 eV of the edge.", "The moments are held in their order, which a real crystal may have lost at 300 K. Another order, even of nearly the same energy, can halve or double a heavy mass.", "Values are capped at 50 mₑ. A heavier mass is only rough, and the interpolation's noise can make it far too light.", "Coordinates of k are in the reciprocal axes of the conventional cell.", "The remaining notes are on the crystal's structure and ground state.", "r²SCAN can choose the wrong magnetic order, or give one to a crystal that really has none."], "caution": "Some of these results are doubtful; see the notes after them.", "structure": {"cell": {"a": 10.627, "b": 7.147, "c": 8.433, "beta": 110.67}, "sites": [["La", "4e", 0.4158, 0.1684, 0.2631], ["Cu", "2a", 0, 0, 0], ["Se", "4e", 0.1275, 0.171, 0.3711], ["Se", "4e", 0.311, 0.6805, 0.368], ["O", "4e", 0.056, 0.1129, 0.8303], ["O", "4e", 0.1433, 0.1281, 0.1768], ["O", "4e", 0.2934, 0.2168, 0.4696], ["O", "4e", 0.3471, 0.6152, 0.571], ["O", "4e", 0.3805, 0.5137, 0.2797], ["O", "4e", 0.4384, 0.6555, 0.9069]], "relaxed_in": "r²SCAN", "starting_structure": "a calculated one from the Materials Project"}, "values": {"electron_mass_mₑ": "over 50", "electron_masses_by_direction_mₑ": {"along b": "over 50", "at 2° from c": "over 50", "at 2° from the normal to the bc plane": "over 50"}, "electron_density_of_states_mass_mₑ": 19, "effective_density_of_conduction_states_at_300_K_per_cm3": 2e+21, "conduction_bottom_at": "zone-boundary point k = (0, 0.5, 0)", "distance_to_the_next_conduction_band_of_its_spin_eV": 2.09, "hole_mass_mₑ": 28, "hole_masses_by_direction_mₑ": {"along c": 17, "along b": 23, "normal to the bc plane": "over 50"}, "hole_density_of_states_mass_mₑ": 15, "effective_density_of_valence_states_at_300_K_per_cm3": 1.4e+21, "valence_top_at": "near k = (0.1, 0.22, −0.25)", "distance_to_the_next_valence_band_of_its_spin_eV": 0.47}, "ground_state": {"method": "r²SCAN", "program": "dft", "energy_above_hull_meV_per_atom": 0, "magnetic_order": "antiferromagnetic"}, "notes_on_the_results": {"notes": ["The conduction band comes within 0.02 eV of its bottom at a point near k = (0.33, 0.33, −0.33) too.", "Electrons, whose edge lies at the zone-boundary point k = (0, 0.5, 0): 59 mₑ along b, 250 at 2° from c and 1300 at 2° from the normal to the bc plane, with a harmonic mean of 140. Their band comes within 0.02 eV of that edge at a point near k = (0.33, 0.33, −0.33), where the gap counts as direct. Their density-of-states mass, with all bands and valleys, is 18.7 mₑ. At the edge's own wavevector, the next band of its spin lies 2.31 eV higher. Among the states within 0.1 eV of the edge, that vertical distance falls to about 2.09 eV.", "The valence band comes within 0.02 eV of its top at a point near k = (0.33, 0.33, −0.33) too.", "Holes, whose edge lies at a point near k = (0.1, 0.22, −0.25): 17.2 mₑ along c, 23.0 along b and 220 normal to the bc plane, with a harmonic mean of 28.2. Their band comes within 0.02 eV of that edge at a point near k = (0.33, 0.33, −0.33), where the gap counts as direct. Their density-of-states mass, with all bands and valleys, is 14.5 mₑ. At the edge's own wavevector, the next band of its spin lies 0.54 eV lower. Among the states within 0.1 eV of the edge, that vertical distance falls to about 0.47 eV.", "HSE06 puts the valence top at zone-boundary point k = (0.5, 0, 0), so the holes' masses may differ from these.", "The gap of these bands, 1.89 eV, is well under HSE06's, 4.15, but HSE06 can overstate the gaps of such compounds, so either may be the nearer.", "The remaining notes are on the crystal's structure and ground state.", "Without a U, the gap in r²SCAN of a compound with moments on an open d shell can be several times too narrow."]}, "run_times": {"this_property": ["r²SCAN single point with band energies, 5 runs (38 atoms, 72 k-points, spin-polarised): from 56 s (bands at 1 k-point) to 5.0 min (bands at 320 k-points) on 16 vCPUs (AMD EPYC), summing to 14 min.", "BoltzTraP2, band interpolation and Boltzmann transport (38 atoms, 6 bands, 244 irreducible k-points): 4 s on 4 vCPUs (AMD EPYC).", "Together these used 3.9 vCPU-hours."]}}